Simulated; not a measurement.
{"formula": "PbEr2Se4", "space_group": "Pnma", "property": "refractive index and optical absorption", "method": {"name": "r²SCAN+rVV10 by independent particles, moved to HSE06's gap, without excitons, local fields, phonons or spin–orbit coupling", "program": "our DFT code", "known_error": "We have no test with 4f electrons held in the core, and in our tests on 54 other crystals with direct gaps over 1.2 eV, it missed the refractive index measured below the gap by 3% on average."}, "notes": ["If p, d or f levels of Pb form a band edge, spin–orbit coupling mixes them, which can brighten a weak or forbidden transition, though not one that parity forbids, and can shrink the spread between polarisations. The 4f electrons of Er are held in the core, so every transition from or to them is missing, and the real crystal can absorb light below these onsets.", "The onsets share the error of HSE06's gap. In our tests on 56 compounds of Tl, Pb or Bi, HSE06 without spin–orbit coupling missed the measured gap by 0.5 eV on average, and was usually too wide.", "The remaining notes are on the crystal's structure and ground state.", "Er is calculated as trivalent, with its 4f electrons held in the core, so their moment and levels are left out. Its PAW file is pslibrary's, regenerated with an added f projector that was set by agreement with VASP.", "The gap in r²SCAN+rVV10 is usually too narrow, but the 4f levels that are left out, above all Pr's and Tb's, can really lie inside a wide gap, and make the real one narrower still.", "With spin–orbit coupling a gap in r²SCAN+rVV10 is usually too narrow, so it needn't be nearer the real one than the gap without.", "The ground state's values with spin–orbit coupling are our DFT code's without it, plus the changes that VASP finds in r²SCAN, since our DFT code can't add it with our PAW files that hold 4f electrons in the core."], "caution": "Some of these results are doubtful; see the notes after them.", "values": {"refractive_index_at_long_wavelengths": 2.82, "electronic_permittivity": 7.95, "refractive_index_at_589_nm": 3.1, "refractive_index_at_589_nm_by_polarisation": {"along a": 3.08, "along b": 3.1, "along c": 3.1}, "birefringence_at_long_wavelengths": 0.027, "birefringence_at_589_nm": 0.023, "abbe_number": null, "onset_of_direct_absorption_at_1_per_μm_eV": 3.04, "onset_above_band_gap_eV": 0.4, "onset_of_direct_absorption_at_10_per_μm_eV": 3.29, "direct_absorption_at_589_nm_per_μm": 0, "efficiency_of_an_ideal_solar_cell_0.5_μm_thick_by_direct_absorption_percent": 4.1}, "structure": {"cell": {"a": 12.437, "b": 4.065, "c": 14.839}, "sites": [["Pb", "4c", 0.2216, 0.25, 0.1682], ["Er", "4c", 0.0588, 0.25, 0.3921], ["Er", "4c", 0.0826, 0.25, 0.9019], ["Se", "4c", 0.0917, 0.25, 0.5775], ["Se", "4c", 0.2936, 0.25, 0.8306], ["Se", "4c", 0.3707, 0.25, 0.5285], ["Se", "4c", 0.4812, 0.25, 0.2867]], "relaxed_in": "r²SCAN+rVV10", "starting_structure": "a calculated one from the Materials Project"}, "ground_state": {"method": "r²SCAN+rVV10", "program": "our DFT code", "energy_above_hull_meV_per_atom": 8, "magnetic_order_without_4f_moments": "none"}, "notes_on_the_results": {"notes": ["Every transition is moved up by 0.41 eV, which makes the least direct gap 2.64 eV, as in HSE06. That is also its band gap.", "The transition across r²SCAN+rVV10's least direct gap, at Γ, is forbidden or nearly so: its Kane energy 2|p|²/m is under 0.01 eV. The first transition at that point whose mean Kane energy is 1 eV or more lies 0.48 eV higher.", "Direct absorption that is under 1 per μm, but can still matter in a thick piece, begins at the least direct gap of 2.64 eV.", "Some polarisation reaches 1 per μm at 3.00 eV, and at 3.13 eV all of them do, a spread of 0.13 eV. By axis, it is first reached at 3.04 eV along a, 3.13 eV along b and 3.00 eV along c.", "Up to 10 eV, the mean ε₂, smoothed by 0.1 eV, has a peak of 18 at 4.2 eV.", "The mean index rises by 0.2621 from 656 to 486 nm, for an Abbe number of 8.0, which doesn't count, since the crystal absorbs at or near those wavelengths.", "Sunlight (AM1.5G) offers 4.7 mA/cm² above the band gap of 2.64 eV, of which a film 500 nm thick on a mirror, with no reflection at its front, absorbs 1.9. With only the radiative loss of a perfect absorber with that gap, a film's efficiency would be 4.1%.", "Spin–orbit coupling, which is left out, narrows the least direct gap by an estimated 0.24 eV, and may move the onsets by as much. A solar cell's efficiency could be far from this one.", "The remaining notes are on the crystal's structure and ground state.", "Learned potentials relaxed some other structures of this formula and put them higher, and DFT didn't calculate them, so one may still be lower.", "The ground state's band edges weren't searched for again with spin–orbit coupling, so its gap with that may be too wide."]}, "run_times": {"this_property": ["Our DFT code, HSE06 single point with band energies (28 atoms, 12 k-points, bands at 5 k-points): 8.0 min on 32 vCPUs (AMD EPYC).", "Our DFT code, r²SCAN+rVV10 single point with independent-particle optics (28 atoms, 24 k-points, 374 bands, k·p interpolation between the k-points): 6.0 min on 4 vCPUs (AMD EPYC).", "Our DFT code, r²SCAN+rVV10 single point with independent-particle optics (28 atoms, 24 k-points, 1 k-point for the optics, 90 empty bands): 51 s on 16 vCPUs (AMD EPYC).", "Together these used 4.9 vCPU-hours."]}}